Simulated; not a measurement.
{"formula": "Sc2AuZn2", "space_group": "Cm", "property": "electric field gradients and quadrupole couplings", "method": {"name": "r²SCAN", "program": "dft", "known_error": "These runs use's own PAW data, which differ from the ground state's."}, "notes": ["The gradients are for atoms at rest. Vzz is the tensor's principal value of largest size. A coupling is the size of eQVzz/h, for the isotope's tabulated quadrupole moment Q (Stone, IAEA, INDC(NDS)-0833, 2021). A site's number counts its element's sites in the structure's order.", "Spin–orbit coupling is left out, which can move the gradients at and beside Au. In our tests it moved some heavy elements' by next to nothing, and Bi's in Bi₂Se₃ by over half."], "caution": "Some of these results are doubtful; see the notes after them.", "structure": {"cell": {"a": 15.845, "b": 4.335, "c": 5.402, "beta": 97.75}, "sites": [["Sc", "2a", 0, 0, 0], ["Sc", "2a", 0.2028, 0, 0.8973], ["Sc", "2a", 0.4367, 0, 0.4258], ["Sc", "2a", 0.6482, 0, 0.3509], ["Au", "2a", 0.2583, 0, 0.417], ["Au", "2a", 0.584, 0, 0.8232], ["Zn", "2a", 0.0533, 0, 0.5161], ["Zn", "2a", 0.3828, 0, 0.909], ["Zn", "2a", 0.8292, 0, 0.1627], ["Zn", "2a", 0.8345, 0, 0.6611]], "relaxed_in": "r²SCAN", "starting_structure": "a calculated one from the Alexandria database"}, "values": {"sites": {"Sc1": {"Vzz_1e21_V_per_m2": 1.75, "asymmetry": 0.56, "isotope": "45Sc", "quadrupole_coupling_size_MHz": 9.32, "highest_NQR_line_MHz": 1.93}, "Sc2": {"Vzz_1e21_V_per_m2": -1.56, "asymmetry": 0.41, "isotope": "45Sc", "quadrupole_coupling_size_MHz": 8.28, "highest_NQR_line_MHz": 1.74}, "Sc3": {"Vzz_1e21_V_per_m2": -1.76, "asymmetry": 0.4, "isotope": "45Sc", "quadrupole_coupling_size_MHz": 9.37, "highest_NQR_line_MHz": 1.98}, "Sc4": {"Vzz_1e21_V_per_m2": 1.13, "asymmetry": 0.73, "isotope": "45Sc", "quadrupole_coupling_size_MHz": 5.99, "highest_NQR_line_MHz": 1.21}, "Au1": {"Vzz_1e21_V_per_m2": -7.29, "asymmetry": 0.99, "isotope": "197Au", "quadrupole_coupling_size_MHz": 96.4, "highest_NQR_line_MHz": 55.5}, "Au2": {"Vzz_1e21_V_per_m2": 31.7, "asymmetry": 0.24, "Vzz_axis": "at 84° to its shortest bond (to Zn)", "isotope": "197Au", "quadrupole_coupling_size_MHz": 419, "highest_NQR_line_MHz": 212}, "Zn1": {"Vzz_1e21_V_per_m2": 7.84, "asymmetry": 0.05, "isotope": "67Zn", "quadrupole_coupling_size_MHz": 23.1, "highest_NQR_line_MHz": 6.94}, "Zn2": {"Vzz_1e21_V_per_m2": 3.45, "asymmetry": 0.75, "isotope": "67Zn", "quadrupole_coupling_size_MHz": 10.2, "highest_NQR_line_MHz": 2.81}, "Zn3": {"Vzz_1e21_V_per_m2": 3.26, "asymmetry": 0.0, "isotope": "67Zn", "quadrupole_coupling_size_MHz": 9.63, "highest_NQR_line_MHz": 2.89}, "Zn4": {"Vzz_1e21_V_per_m2": 3.2, "asymmetry": 0.95, "isotope": "67Zn", "quadrupole_coupling_size_MHz": 9.43, "highest_NQR_line_MHz": 2.52}}}, "ground_state": {"method": "r²SCAN", "program": "dft", "energy_above_hull_meV_per_atom": 51, "magnetic_order": "none"}, "notes_on_the_results": {"notes": ["By Löwdin's projections in the DFT code, Au1's d orbitals hold 9.60 electrons, and dxy + dx²−y² − (dxz + dyz)/2 − dz² is −0.01, with z along the axis of Vzz; Au2's d orbitals hold 9.55 electrons, and dxy + dx²−y² − (dxz + dyz)/2 − dz² is −0.03, with z along the axis of Vzz. These counts move charge from anions to cations, so they compare only between sites with like neighbours, and to about 0.03 electron. A positive imbalance makes Vzz more positive, but uneven p orbitals, which aren't counted, often outweigh it.", "The gradient at Au1 and Au2 is less sure than the known error says. Those of linear gold(I) were 11 to 38% too small, and those of square-planar gold(III) up to 1.9 mm/s off, most of all where the measured one is near zero.", "At Sc1, Sc2, Sc3, Sc4, Zn1, Zn2, Zn3 and Zn4, a coarser mesh of k-points may change the gradient by up to a quarter, or by 0.04 × 10²¹ V/m² where it is small.", "Where the asymmetry is near 1, Vzz's sign and axis say little."]}, "run_times": {"this_property": ["r²SCAN single point with electric field gradients (10 atoms, 2,304 k-points): 63 s on 16 vCPUs (Intel Xeon).", "r²SCAN single point with electric field gradients on a coarser k-mesh as a check (10 atoms, 1,120 k-points): 2.5 min on 4 vCPUs (Intel Xeon).", "r²SCAN single point (10 atoms, 576 k-points): 16 s on 16 vCPUs (AMD EPYC).", "Together these used 31 vCPU-minutes."]}}